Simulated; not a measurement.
{"formula": "AlSbO4", "space_group": "Cmmm", "property": "orbital make-up of the electronic states", "method": {"name": "r²SCAN, with Löwdin's projections of the states", "program": "our DFT code", "known_error": "In our tests on 61 crystals, our DFT code and VASP agreed within 0.05 eV on a centre and 1 point on a share nine times in ten, but another choice of orbitals often changes a share by 10 to 60% of itself, and typically moves a centre by 0.1 eV, or by 0.3 for an early metal's d and 0.7 for a metal's p."}, "notes": ["Our DFT code projects the states on free atoms' orbitals, made orthogonal by Löwdin's method, and our own script averages over energy, so counts and shares are approximate.", "A shell's centre is the mean energy of the middle 80% of its filled states, over all its element's atoms, and its marks are the means around their 10% and 90% points. Its count includes its share of the bonds, so a formally empty shell has one too.", "What a shell has below the lowest energy that is counted, as in the 2s bands of N, O and F, is left out, so its count can be short.", "Energies are from the valence-band top, and states are counted down to −12 eV, or −17 for Sb 5s. A shell may have gaps between its marks, so its centre is a mean and needn't be a level. Weight in a distant band can pull a mark far out, and the centre too.", "The shares of the highest filled and the lowest empty state are means over any states that are degenerate with them. Those within 0.3 eV can differ, since a flatter band nearby can outweigh that state.", "The rest of the states lies in shells that aren't named, such as most elements' outer s, or in no orbital, as between the atoms.", "These states are calculated without spin–orbit coupling, which would split Sb 5p.", "The remaining notes are on the crystal's structure and ground state.", "The gap in r²SCAN is typically 20 to 30% too narrow, by our tests."], "values": {"filled_shells": {"Al 3p": {"electrons_per_atom": 0.7, "centre_eV": -4.25, "lower_mark_eV": -6.9, "upper_mark_eV": -2.4}, "Sb 5s": {"electrons_per_atom": 0.7, "centre_eV": -8.81, "lower_mark_eV": -9.5, "upper_mark_eV": -6.4}, "Sb 5p": {"electrons_per_atom": 1.1, "centre_eV": -5.36, "lower_mark_eV": -6.8, "upper_mark_eV": -3.2}, "O 2p": {"electrons_per_atom": 5.1, "centre_eV": -3.11, "lower_mark_eV": -6.7, "upper_mark_eV": -1.0}}, "shares_within_0.3_eV_of_the_valence_band_top_percent": {"O 2p": 98, "the rest": 1}, "shares_within_0.3_eV_of_the_conduction_band_bottom_percent": {"Sb 5s": 42, "O 2p": 21, "Al 3p": 1, "the rest": 36}, "shares_of_the_highest_filled_state_percent": {"O 2p": 100}, "shares_of_the_lowest_empty_state_percent": {"Sb 5s": 44, "O 2p": 17, "the rest": 39}}, "structure": {"cell": {"a": 6.287, "b": 6.453, "c": 3.016}, "sites": [["Al", "2a", 0, 0, 0], ["Sb", "2c", 0.5, 0, 0.5], ["O", "4h", 0.1895, 0, 0.5], ["O", "4i", 0, 0.2984, 0]], "relaxed_in": "r²SCAN", "starting_structure": "a calculated one from the Materials Project"}, "ground_state": {"method": "r²SCAN", "program": "our DFT code", "energy_above_hull_meV_per_atom": 8, "magnetic_order": "none"}, "notes_on_the_results": {"notes": ["The remaining notes are on the crystal's structure and ground state.", "The crystal lies 8 meV per atom above another structure of this formula, one from OQMD in space group I4_1md."]}, "run_times": {"this_property": ["Our DFT code, r²SCAN single point with density of states (6 atoms, 288 k-points, 2,592-point k-mesh for the density of states): 19 s on 4 vCPUs (AMD EPYC)."]}}